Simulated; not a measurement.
{"molecule": "MoCp2", "what": "The cross section and rate for the ionisation of bis(cyclopentadienyl)molybdenum by electrons, with its polarisability, in the gas", "formula": "C10H10Mo", "ligands": {"Cp": "cyclopentadienyl"}, "about": "Each species is calculated as one molecule in vacuum, in its lowest form found. Molecules are chosen to fill series, and some have never been made.", "series": ["The ions of MCp2, in the gas", "The ions of MoCpX, in the gas", "The ions of MoX2, in the gas", "The ions of MoCp₂₋ₙ(allyl)ₙ, in the gas", "The ions of MoCp2Hₙ, in the gas", "The ions of MoCp₂₋ₙHₙ, in the gas", "The ions of MoCp2Meₙ, in the gas", "The ions of MoCp₂₋ₙMeₙ, in the gas", "The ions of MoCp2Fₙ, in the gas", "The ions of MoCp₂₋ₙFₙ, in the gas", "The ions of MoCp2Clₙ, in the gas", "The ions of MoCp₂₋ₙClₙ, in the gas", "The ions of MoCp2Brₙ, in the gas", "The ions of MoCp₂₋ₙBrₙ, in the gas", "The ions of MoCp2(NH2)ₙ, in the gas", "The ions of MoCp₂₋ₙ(NH2)ₙ, in the gas", "The ions of MoCp2(OH)ₙ, in the gas", "The ions of MoCp₂₋ₙ(OH)ₙ, in the gas", "The ions of MoCp2(OMe)ₙ, in the gas", "The ions of MoCp₂₋ₙ(OMe)ₙ, in the gas"], "method": {"structure": "The lowest form found of the neutral, a triplet, from starts that the learned potential OrbMol-v2 proposed. It was relaxed in ωB97X-D3(BJ), in PySCF.", "cross_section": "The binary-encounter-Bethe (BEB) model of Kim and Rudd (Phys. Rev. A 50, 3954), a formula with no fitted constant, on the binding and kinetic energies of Hartree–Fock orbitals from PySCF 2.15.1. Those are in def2-TZVP. The level with the largest share (100%) of the orbital that ωB97X-D3(BJ)'s ion lacks is moved to ωB97M-V's vertical ionisation energy, as is any that lies above that, and the others keep Hartree–Fock's energies, which are often too deep. The rates depend strongly on those levels, so they're rougher than the peak. It's the total over all the ions that a collision gives, but leaves out excitation followed by autoionisation. Orbitals of like energies are listed together. Atoms beyond Ne have that basis uncontracted, and SBKJC core potentials, after Huo and Kim (Chem. Phys. Lett. 319, 576). Ionisation from those cores is left out.", "on_G₀W₀'s_levels": "The same sum, on ωB97X-D3(BJ)'s orbitals in that basis, with their binding energies from PySCF's G₀W₀ (density-fitted, by analytic continuation), and with no level moved. Each estimates a band of the photoelectron spectrum, without spin–orbit coupling, though beyond about 20 eV a real band often breaks up into satellites. Levels that DFT puts deeper than 40 eV only keep DFT's energies, and are marked so. A level's make-up is Löwdin's, in the free atoms' orbitals. Each spin has levels of its own, which only roughly stand for the ion's multiplets.", "dipole_and_polarisability": "ωB97M-V without its VV10 term, in PySCF, with all electrons in x2c-TZVPPall and diffuse functions. The polarisability is the electronic part alone, from the dipole in small static fields."}, "checks_against_measurements": ["On 1 measured peak cross section of a transition metal's compound, BEB on Hartree–Fock's levels is off by 0.30 Å² (2.0%), but that is too few to judge. BEB on G₀W₀'s levels is off by 9.7%.", "The rates, and the cross sections away from the peak, aren't checked.", "On 23 measured first photoelectron bands of transition metals' compounds (mostly closed shells), G₀W₀ is off by a mean of 0.25 eV (2.6%) and at most 0.7 eV, which passes the limit of 5% that was set beforehand. Their deeper levels aren't checked.", "On 16 measured polarisabilities (of hydrides, halides, three metallocenes and OsO4), ωB97M-V is off by a mean of 0.31 Å³ (3.6%), which passes the limit of 6% that was set beforehand, as do its trends. It had no case like this one, so this counts as unchecked."], "vertical_ionisation_energy_eV": {"ωB97M-V": 5.93, "PBE0-D3(BJ)": 5.87, "r²SCAN-D4": 5.92, "B2GP-PLYP-D3(BJ)": 5.98}, "Hartree–Fock_orbitals_[binding_eV,kinetic_eV,electrons]": [[6.5, 44.1, 1, "moved to the ionisation energy"], [8.0, 47.0, 1], [8.7, 29.5, 4], [8.7, 49.5, 1], [9.1, 49.5, 1], [9.9, 32.4, 2], [10.2, 33.2, 2], [13.4, 28.6, 2], [14.3, 36.4, 8], [14.9, 27.7, 2], [15.1, 33.4, 7], [15.3, 31.3, 1], [19.1, 26.1, 3], [19.5, 25.9, 1], [20.1, 35.5, 8], [26.1, 41.2, 8], [31.4, 40.5, 2], [32.0, 37.5, 2], [47.3, 49.6, 3], [50.8, 49.2, 3], [78.9, 32.8, 1], [81.5, 32.5, 1], [305.7, 435.9, 20]], "BEB_cross_section_Å²": {"8 eV": 0.375, "10 eV": 1.53, "12 eV": 3.51, "15 eV": 6.31, "20 eV": 11.9, "30 eV": 19.9, "50 eV": 26.3, "70 eV": 27.6, "100 eV": 26.7, "200 eV": 21.0, "500 eV": 12.3, "1000 eV": 7.44}, "its_peak": {"eV": 72, "Å²": 27.6}, "BEB_rate_coefficient_for_Maxwellian_electrons_m³_per_s": {"kT = 2 eV": {"value": 2e-15, "with_the_methods'_highest_and_lowest_ionisation_energies": [2e-15, 2e-15]}, "kT = 3 eV": {"value": 1.1e-14, "with_the_methods'_highest_and_lowest_ionisation_energies": [1e-14, 1.1e-14]}, "kT = 5 eV": {"value": 5e-14, "with_the_methods'_highest_and_lowest_ionisation_energies": [5e-14, 5.1e-14]}, "kT = 10 eV": {"value": 2.2e-13, "with_the_methods'_highest_and_lowest_ionisation_energies": [2.2e-13, 2.2e-13]}}, "on_G₀W₀'s_levels": {"G₀W₀_levels_[binding_eV,kinetic_eV,electrons,make-up]": [[5.7, 44.3, 1, "81% Mo 4d"], [6.5, 45.9, 1, "84% Mo 4d"], [6.8, 48.1, 1, "87% Mo 4d"], [7.0, 47.5, 1, "83% Mo 4d"], [8.5, 31.1, 4, "97% C 2p"], [9.6, 35.2, 2, "73% C 2p, 23% Mo 4d"], [9.8, 35.9, 2, "71% C 2p, 26% Mo 4d"], [12.2, 29.7, 2, "93% C 2p"], [13.0, 36.9, 8, "78% C 2p"], [13.5, 27.0, 2, "86% C 2p"], [13.7, 34.2, 8, "69% C 2p, 26% H 1s"], [17.4, 26.4, 4, "54% C 2p, 30% H 1s"], [17.8, 36.4, 8, "48% C 2p, 26% C 2s"], [22.3, 42.1, 8, "55% C 2s, 29% C 2p"], [26.6, 40.1, 3, "63% C 2s, 23% C 2p"], [26.9, 38.0, 1, "58% C 2s, 24% C 2p"], [42.9, 50.2, 2, "98% Mo 4p", "DFT's"], [44.2, 49.4, 3, "97% Mo 4p", "DFT's"], [45.4, 48.8, 1, "94% Mo 4p", "DFT's"], [71.0, 33.0, 2, "95% Mo 4s", "DFT's"], [279.7, 435.4, 20, "99% C 1s", "DFT's"]], "BEB_cross_section_Å²": {"8 eV": 0.935, "10 eV": 2.69, "12 eV": 4.91, "15 eV": 8.83, "20 eV": 15.5, "30 eV": 24.6, "50 eV": 31.3, "70 eV": 32.4, "100 eV": 31.0, "200 eV": 24.1, "500 eV": 13.9, "1000 eV": 8.41}, "its_peak": {"eV": 68, "Å²": 32.4}, "BEB_rate_coefficient_for_Maxwellian_electrons_m³_per_s": {"kT = 2 eV": 3.2e-15, "kT = 3 eV": 1.5e-14, "kT = 5 eV": 6.8e-14, "kT = 10 eV": 2.7e-13}, "agreement": "Its first level, at 5.69 eV, is 4% below ωB97M-V's vertical ionisation energy. Its peak is 17% above that on Hartree–Fock's levels, and its rate at kT = 3 eV is 46% above theirs."}, "in_ωB97M-V": {"dipole_moment_D": 0.01, "mean_polarisability_Å³": 20.5}, "atoms_in_ωB97X-D3(BJ)_Å": "Mo 0.000 0.000 0.000; C -0.806 -1.915 -0.870; C -1.269 -1.800 0.488; C -0.124 -1.870 1.345; C 1.030 -2.028 0.531; C 0.620 -2.053 -0.831; H -1.429 -1.955 -1.762; H -2.307 -1.733 0.811; H -0.132 -1.815 2.433; H 2.058 -2.089 0.888; H 1.279 -2.168 -1.691; C -1.024 2.026 -0.546; C -0.636 2.048 0.822; C 0.790 1.914 0.883; C 1.274 1.805 -0.468; C 0.143 1.874 -1.342; H -2.047 2.086 -0.920; H -1.308 2.161 1.673; H 1.400 1.954 1.785; H 2.317 1.740 -0.775; H 0.168 1.821 -2.430", "run_times": ["ωB97X-D3(BJ) relaxations of a neutral species, with its vibrations, and its single points in four functionals and with spin–orbit coupling, and its ions at that structure, its Hartree–Fock orbitals and its dipole in small fields, in PySCF (21 atoms): 2,589 s on 16 vCPUs (AMD EPYC).", "ωB97X-D3(BJ) single points of a neutral and its cation, with the neutral's Hartree–Fock orbitals and G0W0 levels, in PySCF (21 atoms): 616 s on 16 vCPUs (AMD EPYC)."]}